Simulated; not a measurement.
{"formula": "CaMg4Cu2", "space_group": "Cmmm", "property": "Bader charges", "method": {"name": "r²SCAN, with Bader's analysis of the density", "program": "our DFT code", "known_error": "In our tests on over 100 crystals, our DFT code's and VASP's mean charges of an element differed by 0.01 e in the median, and by about 0.3 e at most, in perchlorates, where our DFT code's match a calculation with all the electrons."}, "notes": ["Sites are numbered by element in the order of the structure's list, and are given only where an element's atoms differ by 0.05 e or more.", "A Bader charge is not an oxidation state: in a salt it's usually smaller, and in an alloy it also counts how the atoms share the space.", "Our own script averages the atoms' charges, and gives any maximum of the density on a bond between two like atoms of a non-metal or metalloid to those atoms.", "Electrons between the atoms, as in an electride, count as an atom's unless the density has a maximum there."], "structure": {"cell": {"a": 4.256, "b": 16.016, "c": 4.327}, "sites": [["Ca", "2a", 0, 0, 0], ["Mg", "4i", 0, 0.3256, 0], ["Mg", "4j", 0, 0.1754, 0.5], ["Cu", "4j", 0, 0.4261, 0.5]], "relaxed_in": "r²SCAN", "starting_structure": "a calculated one from the Alexandria database"}, "values": {"mean_charges_e": {"Ca": 1.39, "Mg": 0.85, "Cu": -2.4}, "charges_of_unlike_sites_e": {"Mg1": 0.77, "Mg2": 0.94}, "mean_basin_volumes_Å3": {"Ca": 15.5, "Mg": 13.7, "Cu": 38.6}}, "ground_state": {"method": "r²SCAN", "program": "our DFT code", "energy_above_hull_meV_per_atom": 78, "magnetic_order": "none"}, "run_times": {"this_property": ["Our DFT code, r²SCAN single point with Bader charges (7 atoms, 576 k-points): 24 s on 4 vCPUs (Intel Xeon)."]}}